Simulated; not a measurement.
{"series": "X• + HF → X–F + H (X is the site's own atom), at the dangling bond that H106 leaves in a stack of SiO₂ on Si(001) (model 3), and in stacks of the same bonding, by the channel's share of Ge", "what_changes": "the channel's share of Ge", "about": "These values are gathered from the members' own records, and the series may have further members that aren't given here. A pair of members is compared in the methods that have both. The methods disagree on it if two put it in opposite orders, each by more than any stated margin, and it's otherwise too close to tell if one is within that margin. Signs are counted likewise. A percentage is null where the mean size is within the margin. Agreement between methods doesn't show that they're right.", "quantities": [{"quantity": "the barrier from the start, in eV", "methods_and_checks": [{"for": ["25%: a dangling bond on Si, backed by two Si and one Ge (a centre of the Pb family), with Si₀.₇₅Ge₀.₂₅"], "about": "Plane-wave PAW DFT, with waves that fade out about a cutoff of 510 eV and end at 561, the one k-point (¼, ¼, ¼) and 0.01 eV of Gaussian smearing. A learned potential proposed each route, and r²SCAN and HSE06 each relaxed its ends and its elastic band, unless a member's note says otherwise. The other hybrids are single points on HSE06's path, and the other functionals on r²SCAN's. Each member has its own lowest route, so the partner atoms can differ, as well as what the series changes. A route has a start and an end. Each is this route's own local minimum, with the reactants or the products side by side, and their lowest form can lie well under it. A site alone was relaxed once from the clean stack's structure, with no search for lower forms. Against 10 measured activation energies of H₂'s reaction with dangling bonds and of the H's loss, with zero-point terms, HSE06 was 0.35 eV off on average (16% of their size). That missed our marks, but beat predicting no change between like cases. The others' mean misses were: HISS 0.36 eV (17%), r²SCAN 0.39 eV (18%). At the Si and Ge of a channel, its barriers counted from H₂ in the gas were on average 0.33 eV too low (21%), and its energies to free an H atom 0.48 eV too high (18%). Some of the measured barriers count from H₂ dissolved in the oxide, which could move that first error by 0.1 eV (6%) either way. Those are all in Si, SiGe, SiC or SiO₂, and no other material's, passivant's or step's energy was checked. On SiO₂ on strained Si₀.₇₅Ge₀.₂₅(001): The disorder of so small a cell leaves a built-in field of about 0.5 V/nm in the film, in HSE06, which shifts its levels with depth. The alloy's order has two planes of pure Si and two of half Ge in turn, which a trend with depth will follow. The three planes beside interface 2 have no Ge."}, {"for": ["50%: a dangling bond on Si, backed by two Si and one Ge (a centre of the Pb family), with Si₀.₅Ge₀.₅"], "about": "Plane-wave PAW DFT, with waves that fade out about a cutoff of 510 eV and end at 561, the one k-point (¼, ¼, ¼) and 0.01 eV of Gaussian smearing. A learned potential proposed each route, and r²SCAN and HSE06 each relaxed its ends and its elastic band, unless a member's note says otherwise. The other hybrids are single points on HSE06's path, and the other functionals on r²SCAN's. Each member has its own lowest route, so the partner atoms can differ, as well as what the series changes. A route has a start and an end. Each is this route's own local minimum, with the reactants or the products side by side, and their lowest form can lie well under it. A site alone was relaxed once from the clean stack's structure, with no search for lower forms. Against 10 measured activation energies of H₂'s reaction with dangling bonds and of the H's loss, with zero-point terms, HSE06 was 0.35 eV off on average (16% of their size). That missed our marks, but beat predicting no change between like cases. The others' mean misses were: HISS 0.36 eV (17%), r²SCAN 0.39 eV (18%). At the Si and Ge of a channel, its barriers counted from H₂ in the gas were on average 0.33 eV too low (21%), and its energies to free an H atom 0.48 eV too high (18%). Some of the measured barriers count from H₂ dissolved in the oxide, which could move that first error by 0.1 eV (6%) either way. Those are all in Si, SiGe, SiC or SiO₂, and no other material's, passivant's or step's energy was checked. On SiO₂ on strained Si₀.₅Ge₀.₅(001): The disorder of so small a cell leaves a built-in field of about 0.5 V/nm in the film, in HSE06, which shifts its levels with depth."}], "members": [{"member": "25%: a dangling bond on Si, backed by two Si and one Ge (a centre of the Pb family), with Si₀.₇₅Ge₀.₂₅", "note": "In HSE06 and r²SCAN the H that is given off ends bonded to Si90, and not as a free atom.", "HSE06": 1.5, "HISS": 1.67, "LC-ωPBE": 1.76, "r²SCAN": 1.44, "r²SCAN+rVV10": 1.44, "RPBE": 1.37}, {"member": "50%: a dangling bond on Si, backed by two Si and one Ge (a centre of the Pb family), with Si₀.₅Ge₀.₅", "note": "In HSE06 and r²SCAN the H that is given off ends bonded to Ge93, and not as a free atom. In HSE06 and r²SCAN the program warned that an end may lie above its minimum, which would make the barrier from it too low. In HSE06 and r²SCAN the path passes a well of at least 0.37 eV, so it is more than one step, and only one of its tops was climbed. In HSE06 and r²SCAN the path dips at least 0.37 eV under its end on that side of the top, so the barrier from that dip is higher.", "HSE06": 1.39, "HISS": 1.52, "LC-ωPBE": 1.36, "r²SCAN": 1.3, "r²SCAN+rVV10": 1.31, "RPBE": 1.1}], "agreement": {"margin": 0.05, "all methods": {"on_each_member's_sign": {"agree": 2, "disagree": 0}, "on_each_pair's_order": {"agree": 1, "disagree": 0}}, "HISS against HSE06": {"on_each_member's_sign": {"agree": 2, "disagree": 0}, "on_each_pair's_order": {"agree": 1, "disagree": 0}, "mean_difference": 0.15, "mean_absolute_difference_as_percent_of_the_mean_size": 10.4, "mean_absolute_difference_in_changes_between_members_as_percent_of_their_mean_size": 36.4}, "LC-ωPBE against HSE06": {"on_each_member's_sign": {"agree": 2, "disagree": 0}, "on_each_pair's_order": {"agree": 1, "disagree": 0}, "mean_difference": 0.115, "mean_absolute_difference_as_percent_of_the_mean_size": 10.0, "mean_absolute_difference_in_changes_between_members_as_percent_of_their_mean_size": 263.6}, "r²SCAN against HSE06": {"on_each_member's_sign": {"agree": 2, "disagree": 0}, "on_each_pair's_order": {"agree": 1, "disagree": 0}, "mean_difference": -0.075, "mean_absolute_difference_as_percent_of_the_mean_size": 5.2, "mean_absolute_difference_in_changes_between_members_as_percent_of_their_mean_size": 27.3}, "r²SCAN+rVV10 against HSE06": {"on_each_member's_sign": {"agree": 2, "disagree": 0}, "on_each_pair's_order": {"agree": 1, "disagree": 0}, "mean_difference": -0.07, "mean_absolute_difference_as_percent_of_the_mean_size": 4.8, "mean_absolute_difference_in_changes_between_members_as_percent_of_their_mean_size": 18.2}, "RPBE against HSE06": {"on_each_member's_sign": {"agree": 2, "disagree": 0}, "on_each_pair's_order": {"agree": 1, "disagree": 0}, "mean_difference": -0.21, "mean_absolute_difference_as_percent_of_the_mean_size": 14.5, "mean_absolute_difference_in_changes_between_members_as_percent_of_their_mean_size": 145.5}}}, {"quantity": "the top's height over the separated reactants, with the site neutral, any molecule in the gas and any carrier at the band edge of the material that each member names, in eV", "methods_and_checks": [{"for": ["25%: a dangling bond on Si, backed by two Si and one Ge (a centre of the Pb family), with Si₀.₇₅Ge₀.₂₅"], "about": "Plane-wave PAW DFT, with waves that fade out about a cutoff of 510 eV and end at 561, the one k-point (¼, ¼, ¼) and 0.01 eV of Gaussian smearing. A learned potential proposed each route, and r²SCAN and HSE06 each relaxed its ends and its elastic band, unless a member's note says otherwise. The other hybrids are single points on HSE06's path, and the other functionals on r²SCAN's. Each member has its own lowest route, so the partner atoms can differ, as well as what the series changes. A route has a start and an end. Each is this route's own local minimum, with the reactants or the products side by side, and their lowest form can lie well under it. A site alone was relaxed once from the clean stack's structure, with no search for lower forms. Against 10 measured activation energies of H₂'s reaction with dangling bonds and of the H's loss, with zero-point terms, HSE06 was 0.35 eV off on average (16% of their size). That missed our marks, but beat predicting no change between like cases. The others' mean misses were: HISS 0.36 eV (17%), r²SCAN 0.39 eV (18%). At the Si and Ge of a channel, its barriers counted from H₂ in the gas were on average 0.33 eV too low (21%), and its energies to free an H atom 0.48 eV too high (18%). Some of the measured barriers count from H₂ dissolved in the oxide, which could move that first error by 0.1 eV (6%) either way. Those are all in Si, SiGe, SiC or SiO₂, and no other material's, passivant's or step's energy was checked. On SiO₂ on strained Si₀.₇₅Ge₀.₂₅(001): The disorder of so small a cell leaves a built-in field of about 0.5 V/nm in the film, in HSE06, which shifts its levels with depth. The alloy's order has two planes of pure Si and two of half Ge in turn, which a trend with depth will follow. The three planes beside interface 2 have no Ge."}, {"for": ["50%: a dangling bond on Si, backed by two Si and one Ge (a centre of the Pb family), with Si₀.₅Ge₀.₅"], "about": "Plane-wave PAW DFT, with waves that fade out about a cutoff of 510 eV and end at 561, the one k-point (¼, ¼, ¼) and 0.01 eV of Gaussian smearing. A learned potential proposed each route, and r²SCAN and HSE06 each relaxed its ends and its elastic band, unless a member's note says otherwise. The other hybrids are single points on HSE06's path, and the other functionals on r²SCAN's. Each member has its own lowest route, so the partner atoms can differ, as well as what the series changes. A route has a start and an end. Each is this route's own local minimum, with the reactants or the products side by side, and their lowest form can lie well under it. A site alone was relaxed once from the clean stack's structure, with no search for lower forms. Against 10 measured activation energies of H₂'s reaction with dangling bonds and of the H's loss, with zero-point terms, HSE06 was 0.35 eV off on average (16% of their size). That missed our marks, but beat predicting no change between like cases. The others' mean misses were: HISS 0.36 eV (17%), r²SCAN 0.39 eV (18%). At the Si and Ge of a channel, its barriers counted from H₂ in the gas were on average 0.33 eV too low (21%), and its energies to free an H atom 0.48 eV too high (18%). Some of the measured barriers count from H₂ dissolved in the oxide, which could move that first error by 0.1 eV (6%) either way. Those are all in Si, SiGe, SiC or SiO₂, and no other material's, passivant's or step's energy was checked. On SiO₂ on strained Si₀.₅Ge₀.₅(001): The disorder of so small a cell leaves a built-in field of about 0.5 V/nm in the film, in HSE06, which shifts its levels with depth."}], "members": [{"member": "25%: a dangling bond on Si, backed by two Si and one Ge (a centre of the Pb family), with Si₀.₇₅Ge₀.₂₅", "note": "In HSE06 and r²SCAN the H that is given off ends bonded to Si90, and not as a free atom.", "HSE06": 1.3, "HISS": 1.43, "LC-ωPBE": 1.56, "r²SCAN": 1.08, "r²SCAN+rVV10": 0.93, "RPBE": 1.46}, {"member": "50%: a dangling bond on Si, backed by two Si and one Ge (a centre of the Pb family), with Si₀.₅Ge₀.₅", "note": "In HSE06 and r²SCAN the H that is given off ends bonded to Ge93, and not as a free atom. In HSE06 and r²SCAN the program warned that an end may lie above its minimum, which would make the barrier from it too low. In HSE06 and r²SCAN the path passes a well of at least 0.37 eV, so it is more than one step, and only one of its tops was climbed. In HSE06 and r²SCAN the path dips at least 0.37 eV under its end on that side of the top, so the barrier from that dip is higher.", "HSE06": 1.28, "HISS": 1.36, "LC-ωPBE": 1.25, "r²SCAN": 1.0, "r²SCAN+rVV10": 0.85, "RPBE": 1.3}], "agreement": {"margin": 0.05, "all methods": {"on_each_member's_sign": {"agree": 2, "disagree": 0}, "on_each_pair's_order": {"agree": 0, "disagree": 0, "too_close_to_tell": 1}}, "HISS against HSE06": {"on_each_member's_sign": {"agree": 2, "disagree": 0}, "on_each_pair's_order": {"agree": 0, "disagree": 0, "too_close_to_tell": 1}, "mean_difference": 0.105, "mean_absolute_difference_as_percent_of_the_mean_size": 8.1, "mean_absolute_difference_in_changes_between_members_as_percent_of_their_mean_size": null}, "LC-ωPBE against HSE06": {"on_each_member's_sign": {"agree": 2, "disagree": 0}, "on_each_pair's_order": {"agree": 0, "disagree": 0, "too_close_to_tell": 1}, "mean_difference": 0.115, "mean_absolute_difference_as_percent_of_the_mean_size": 11.2, "mean_absolute_difference_in_changes_between_members_as_percent_of_their_mean_size": null}, "r²SCAN against HSE06": {"on_each_member's_sign": {"agree": 2, "disagree": 0}, "on_each_pair's_order": {"agree": 0, "disagree": 0, "too_close_to_tell": 1}, "mean_difference": -0.25, "mean_absolute_difference_as_percent_of_the_mean_size": 19.4, "mean_absolute_difference_in_changes_between_members_as_percent_of_their_mean_size": null}, "r²SCAN+rVV10 against HSE06": {"on_each_member's_sign": {"agree": 2, "disagree": 0}, "on_each_pair's_order": {"agree": 0, "disagree": 0, "too_close_to_tell": 1}, "mean_difference": -0.4, "mean_absolute_difference_as_percent_of_the_mean_size": 31.0, "mean_absolute_difference_in_changes_between_members_as_percent_of_their_mean_size": null}, "RPBE against HSE06": {"on_each_member's_sign": {"agree": 2, "disagree": 0}, "on_each_pair's_order": {"agree": 0, "disagree": 0, "too_close_to_tell": 1}, "mean_difference": 0.09, "mean_absolute_difference_as_percent_of_the_mean_size": 7.0, "mean_absolute_difference_in_changes_between_members_as_percent_of_their_mean_size": null}}}, {"quantity": "the reaction energy between the separated reactants and products, in eV", "methods_and_checks": [{"for": ["25%: a dangling bond on Si, backed by two Si and one Ge (a centre of the Pb family), with Si₀.₇₅Ge₀.₂₅"], "about": "Plane-wave PAW DFT, with waves that fade out about a cutoff of 510 eV and end at 561, the one k-point (¼, ¼, ¼) and 0.01 eV of Gaussian smearing. A learned potential proposed each route, and r²SCAN and HSE06 each relaxed its ends and its elastic band, unless a member's note says otherwise. The other hybrids are single points on HSE06's path, and the other functionals on r²SCAN's. Each member has its own lowest route, so the partner atoms can differ, as well as what the series changes. A route has a start and an end. Each is this route's own local minimum, with the reactants or the products side by side, and their lowest form can lie well under it. A site alone was relaxed once from the clean stack's structure, with no search for lower forms. Against 10 measured activation energies of H₂'s reaction with dangling bonds and of the H's loss, with zero-point terms, HSE06 was 0.35 eV off on average (16% of their size). That missed our marks, but beat predicting no change between like cases. The others' mean misses were: HISS 0.36 eV (17%), r²SCAN 0.39 eV (18%). At the Si and Ge of a channel, its barriers counted from H₂ in the gas were on average 0.33 eV too low (21%), and its energies to free an H atom 0.48 eV too high (18%). Some of the measured barriers count from H₂ dissolved in the oxide, which could move that first error by 0.1 eV (6%) either way. Those are all in Si, SiGe, SiC or SiO₂, and no other material's, passivant's or step's energy was checked. On SiO₂ on strained Si₀.₇₅Ge₀.₂₅(001): The disorder of so small a cell leaves a built-in field of about 0.5 V/nm in the film, in HSE06, which shifts its levels with depth. The alloy's order has two planes of pure Si and two of half Ge in turn, which a trend with depth will follow. The three planes beside interface 2 have no Ge."}, {"for": ["50%: a dangling bond on Si, backed by two Si and one Ge (a centre of the Pb family), with Si₀.₅Ge₀.₅"], "about": "Plane-wave PAW DFT, with waves that fade out about a cutoff of 510 eV and end at 561, the one k-point (¼, ¼, ¼) and 0.01 eV of Gaussian smearing. A learned potential proposed each route, and r²SCAN and HSE06 each relaxed its ends and its elastic band, unless a member's note says otherwise. The other hybrids are single points on HSE06's path, and the other functionals on r²SCAN's. Each member has its own lowest route, so the partner atoms can differ, as well as what the series changes. A route has a start and an end. Each is this route's own local minimum, with the reactants or the products side by side, and their lowest form can lie well under it. A site alone was relaxed once from the clean stack's structure, with no search for lower forms. Against 10 measured activation energies of H₂'s reaction with dangling bonds and of the H's loss, with zero-point terms, HSE06 was 0.35 eV off on average (16% of their size). That missed our marks, but beat predicting no change between like cases. The others' mean misses were: HISS 0.36 eV (17%), r²SCAN 0.39 eV (18%). At the Si and Ge of a channel, its barriers counted from H₂ in the gas were on average 0.33 eV too low (21%), and its energies to free an H atom 0.48 eV too high (18%). Some of the measured barriers count from H₂ dissolved in the oxide, which could move that first error by 0.1 eV (6%) either way. Those are all in Si, SiGe, SiC or SiO₂, and no other material's, passivant's or step's energy was checked. On SiO₂ on strained Si₀.₅Ge₀.₅(001): The disorder of so small a cell leaves a built-in field of about 0.5 V/nm in the film, in HSE06, which shifts its levels with depth."}], "members": [{"member": "25%: a dangling bond on Si, backed by two Si and one Ge (a centre of the Pb family), with Si₀.₇₅Ge₀.₂₅", "note": "In HSE06 and r²SCAN the H that is given off ends bonded to Si90, and not as a free atom.", "HSE06": 0.33, "HISS": 0.21, "LC-ωPBE": 0.16, "r²SCAN": 0.25, "r²SCAN+rVV10": 0.18, "RPBE": 0.56}, {"member": "50%: a dangling bond on Si, backed by two Si and one Ge (a centre of the Pb family), with Si₀.₅Ge₀.₅", "note": "In HSE06 and r²SCAN the H that is given off ends bonded to Ge93, and not as a free atom. In HSE06 and r²SCAN the program warned that an end may lie above its minimum, which would make the barrier from it too low. In HSE06 and r²SCAN the path passes a well of at least 0.37 eV, so it is more than one step, and only one of its tops was climbed. In HSE06 and r²SCAN the path dips at least 0.37 eV under its end on that side of the top, so the barrier from that dip is higher.", "HSE06": 0.33, "HISS": 0.22, "LC-ωPBE": 0.15, "r²SCAN": 0.26, "r²SCAN+rVV10": 0.19, "RPBE": 0.58}], "agreement": {"margin": 0.05, "all methods": {"on_each_member's_sign": {"agree": 2, "disagree": 0}, "on_each_pair's_order": {"agree": 0, "disagree": 0, "too_close_to_tell": 1}}, "HISS against HSE06": {"on_each_member's_sign": {"agree": 2, "disagree": 0}, "on_each_pair's_order": {"agree": 0, "disagree": 0, "too_close_to_tell": 1}, "mean_difference": -0.115, "mean_absolute_difference_as_percent_of_the_mean_size": 34.8, "mean_absolute_difference_in_changes_between_members_as_percent_of_their_mean_size": null}, "LC-ωPBE against HSE06": {"on_each_member's_sign": {"agree": 2, "disagree": 0}, "on_each_pair's_order": {"agree": 0, "disagree": 0, "too_close_to_tell": 1}, "mean_difference": -0.175, "mean_absolute_difference_as_percent_of_the_mean_size": 53.0, "mean_absolute_difference_in_changes_between_members_as_percent_of_their_mean_size": null}, "r²SCAN against HSE06": {"on_each_member's_sign": {"agree": 2, "disagree": 0}, "on_each_pair's_order": {"agree": 0, "disagree": 0, "too_close_to_tell": 1}, "mean_difference": -0.075, "mean_absolute_difference_as_percent_of_the_mean_size": 22.7, "mean_absolute_difference_in_changes_between_members_as_percent_of_their_mean_size": null}, "r²SCAN+rVV10 against HSE06": {"on_each_member's_sign": {"agree": 2, "disagree": 0}, "on_each_pair's_order": {"agree": 0, "disagree": 0, "too_close_to_tell": 1}, "mean_difference": -0.145, "mean_absolute_difference_as_percent_of_the_mean_size": 43.9, "mean_absolute_difference_in_changes_between_members_as_percent_of_their_mean_size": null}, "RPBE against HSE06": {"on_each_member's_sign": {"agree": 2, "disagree": 0}, "on_each_pair's_order": {"agree": 0, "disagree": 0, "too_close_to_tell": 1}, "mean_difference": 0.24, "mean_absolute_difference_as_percent_of_the_mean_size": 72.7, "mean_absolute_difference_in_changes_between_members_as_percent_of_their_mean_size": null}}}]}